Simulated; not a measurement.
{"formula": "Na3In(PO4)2", "space_group": "P2_1/c", "property": "electric field gradients and quadrupole couplings", "method": {"name": "r²SCAN", "program": "dft", "known_error": "In our tests on 74 crystals, 83 quadrupole couplings of various elements lay typically 10% from the measured ones, and within 25% four times in five, though small ones can be far off."}, "notes": ["The gradients are for atoms at rest. Vzz is the tensor's principal value of largest size. A coupling is the size of eQVzz/h, for the isotope's tabulated quadrupole moment Q (Stone, IAEA, INDC(NDS)-0833, 2021). A site's number counts its element's sites in the structure's order.", "Spin–orbit coupling is left out, which can move the gradients at and beside In. In our tests it moved some heavy elements' by next to nothing, and Bi's in Bi₂Se₃ by over half.", "The remaining notes are on the crystal's structure and ground state.", "The gap in r²SCAN is typically 20 to 30% too narrow, by our tests."], "caution": "Some of these results are doubtful; see the notes after them.", "structure": {"cell": {"a": 5.135, "b": 18.251, "c": 8.596, "beta": 124.58}, "sites": [["Na", "4e", 0.0526, 0.0494, 0.2938], ["Na", "4e", 0.3077, 0.6261, 0.0175], ["Na", "4e", 0.3979, 0.1929, 0.6983], ["In", "4e", 0.2035, 0.1278, 0.9869], ["P", "4e", 0.0836, 0.7137, 0.2815], ["P", "4e", 0.4864, 0.5364, 0.7159], ["O", "4e", 0.0189, 0.6715, 0.1119], ["O", "4e", 0.0815, 0.7018, 0.7519], ["O", "4e", 0.1767, 0.1944, 0.1851], ["O", "4e", 0.1803, 0.567, 0.5396], ["O", "4e", 0.2239, 0.0641, 0.7823], ["O", "4e", 0.4162, 0.6971, 0.4613], ["O", "4e", 0.4802, 0.0618, 0.6064], ["O", "4e", 0.4922, 0.049, 0.2122]], "relaxed_in": "r²SCAN", "starting_structure": "a measured one from the Crystallography Open Database"}, "values": {"sites": {"Na1": {"Vzz_1e21_V_per_m2": -1.24, "asymmetry": 0.68, "isotope": "23Na", "quadrupole_coupling_size_MHz": 3.13, "highest_NQR_line_MHz": 1.68}, "Na2": {"Vzz_1e21_V_per_m2": 2.09, "asymmetry": 0.86, "isotope": "23Na", "quadrupole_coupling_size_MHz": 5.26, "highest_NQR_line_MHz": 2.93}, "Na3": {"Vzz_1e21_V_per_m2": 1.09, "asymmetry": 0.3, "isotope": "23Na", "quadrupole_coupling_size_MHz": 2.75, "highest_NQR_line_MHz": 1.4}, "In": {"Vzz_1e21_V_per_m2": 4.77, "asymmetry": 0.68, "Vzz_axis": "at 62° to its shortest bond (to O)", "isotope": "115In", "quadrupole_coupling_size_MHz": 89.0, "highest_NQR_line_MHz": 14.3}, "P1": {"Vzz_1e21_V_per_m2": -2.16, "asymmetry": 0.13}, "P2": {"Vzz_1e21_V_per_m2": -1.99, "asymmetry": 0.3}, "O1": {"Vzz_1e21_V_per_m2": 7.86, "asymmetry": 0.09, "isotope": "17O", "quadrupole_coupling_size_MHz": 4.86, "highest_NQR_line_MHz": 1.46}, "O2": {"Vzz_1e21_V_per_m2": 9.89, "asymmetry": 0.13, "isotope": "17O", "quadrupole_coupling_size_MHz": 6.12, "highest_NQR_line_MHz": 1.83}, "O3": {"Vzz_1e21_V_per_m2": 10.1, "asymmetry": 0.26, "isotope": "17O", "quadrupole_coupling_size_MHz": 6.27, "highest_NQR_line_MHz": 1.86}, "O4": {"Vzz_1e21_V_per_m2": 9.6, "asymmetry": 0.48, "isotope": "17O", "quadrupole_coupling_size_MHz": 5.94, "highest_NQR_line_MHz": 1.71}, "O5": {"Vzz_1e21_V_per_m2": 9.44, "asymmetry": 0.37, "isotope": "17O", "quadrupole_coupling_size_MHz": 5.84, "highest_NQR_line_MHz": 1.71}, "O6": {"Vzz_1e21_V_per_m2": 9.71, "asymmetry": 0.4, "isotope": "17O", "quadrupole_coupling_size_MHz": 6.01, "highest_NQR_line_MHz": 1.75}, "O7": {"Vzz_1e21_V_per_m2": 7.89, "asymmetry": 0.04, "isotope": "17O", "quadrupole_coupling_size_MHz": 4.89, "highest_NQR_line_MHz": 1.47}, "O8": {"Vzz_1e21_V_per_m2": 9.55, "asymmetry": 0.27, "isotope": "17O", "quadrupole_coupling_size_MHz": 5.91, "highest_NQR_line_MHz": 1.75}}}, "ground_state": {"method": "r²SCAN", "program": "dft", "energy_above_hull_meV_per_atom": 0, "magnetic_order": "none"}, "notes_on_the_results": {"notes": ["By Löwdin's projections, In's p orbital along the axis of Vzz holds 0.37 electrons, and the two across it 0.39 each on average. These counts move charge from anions to cations, so they compare only between sites with like neighbours, and to about 0.03 electron. In our tests an imbalance of under 0.2 electron followed the gradient poorly.", "Where the asymmetry is near 1, Vzz's sign and axis say little."]}, "run_times": {"this_property": ["r²SCAN single point with electric field gradients (56 atoms, 72 k-points): 28 s on 16 vCPUs (AMD EPYC).", "r²SCAN single point (56 atoms, 72 k-points): 49 s on 16 vCPUs (AMD EPYC).", "Together these used 21 vCPU-minutes."]}}